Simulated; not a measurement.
{"series": "Films of HfSi2 (C49) with diffuse faces", "what_changes": "the face and the current's direction", "about": "These values are gathered from the members' own records, and the series may have further members that aren't given here. A pair of members is compared in the methods that have both. The methods disagree on it if two put it in opposite orders, each by more than any stated margin, and it's otherwise too close to tell if one is within that margin. Signs are counted likewise. A percentage is null where the mean size is within the margin. Agreement between methods doesn't show that they're right.", "quantities": [{"quantity": "the resistivity at 10 nm and 295 K, in µΩ cm", "methods_and_checks": ["Plane-wave PAW DFT, on perfect crystals, each at its functional's own 0 K lattice. Each film or square line is a flawless single crystal at 295 K, with the bulk's bands, and with walls that are assumed to scatter every electron diffusely. Grain boundaries, liners, surface states and confinement are left out, so the narrowest widths only show that model's limit. It's solved in the relaxation-time approximation, in which each state takes the transport time of the nearest patch of the Fermi surface in the bulk's full Boltzmann solution for scattering by phonons. A mean is over 192 evenly spread orientations, as for long grains in series. This model passed its lab check on elemental metals' films. With diffuse faces the main method differed from 16 measured rises in resistivity of thin single-crystal films, of 6 elemental metals and nearly all from one laboratory, by 39% on average (12 too low), where our limit for passing is 50%, and gave about half of the one magnet's. It differed from 12 less certain values by a factor of 1.5 on average. An earlier study of this model missed a stricter limit on more films. Lines are unchecked. No compound has a firm check. The indices count a conventional cell whose a, b and c are 3.66, 14.59 and 3.64 Å."], "members": [{"member": "(001), with the current along [100]", "r²SCAN": 27.9, "PBEsol": 27.3, "RPBE": 28.9, "r²SCAN with spin–orbit coupling": 29.7}, {"member": "(001), with the current at right angles to [100]", "r²SCAN": 60.9, "PBEsol": 58.9, "RPBE": 65.2, "r²SCAN with spin–orbit coupling": 65.8}, {"member": "(100), with the current along [001]", "r²SCAN": 20.7, "PBEsol": 20.1, "RPBE": 22.1, "r²SCAN with spin–orbit coupling": 21.6}, {"member": "(100), with the current at right angles to [001]", "r²SCAN": 56.8, "PBEsol": 53.7, "RPBE": 61.2, "r²SCAN with spin–orbit coupling": 61.6}, {"member": "(010), with the current along [001]", "r²SCAN": 16.2, "PBEsol": 16.3, "RPBE": 17.4, "r²SCAN with spin–orbit coupling": 17.0}, {"member": "(010), with the current at right angles to [001]", "r²SCAN": 18.8, "PBEsol": 18.4, "RPBE": 20.0, "r²SCAN with spin–orbit coupling": 20.0}, {"member": "(110), with the current along [001]", "r²SCAN": 20.6, "PBEsol": 20.0, "RPBE": 22.0, "r²SCAN with spin–orbit coupling": 21.5}, {"member": "(110), with the current at right angles to [001]", "r²SCAN": 55.1, "PBEsol": 52.0, "RPBE": 59.5, "r²SCAN with spin–orbit coupling": 59.7}, {"member": "(101), with the current along [10-1]", "r²SCAN": 21.6, "PBEsol": 21.6, "RPBE": 22.4, "r²SCAN with spin–orbit coupling": 22.6}, {"member": "(101), with the current at right angles to [10-1]", "r²SCAN": 60.1, "PBEsol": 58.1, "RPBE": 64.2, "r²SCAN with spin–orbit coupling": 64.8}, {"member": "(011), with the current along [100]", "r²SCAN": 27.7, "PBEsol": 27.1, "RPBE": 28.7, "r²SCAN with spin–orbit coupling": 29.4}, {"member": "(011), with the current at right angles to [100]", "r²SCAN": 58.8, "PBEsol": 56.5, "RPBE": 62.6, "r²SCAN with spin–orbit coupling": 63.4}, {"member": "(111), with the current along [10-1]", "r²SCAN": 21.5, "PBEsol": 21.5, "RPBE": 22.3, "r²SCAN with spin–orbit coupling": 22.5}, {"member": "(111), with the current at right angles to [10-1]", "r²SCAN": 58.8, "PBEsol": 56.7, "RPBE": 62.8, "r²SCAN with spin–orbit coupling": 63.4}], "agreement": {"margin": 0.3, "all methods": {"on_each_member's_sign": {"agree": 14, "disagree": 0}, "on_each_pair's_order": {"agree": 84, "disagree": 0, "too_close_to_tell": 7}}, "PBEsol against r²SCAN": {"on_each_member's_sign": {"agree": 14, "disagree": 0}, "on_each_pair's_order": {"agree": 87, "disagree": 0, "too_close_to_tell": 4}, "mean_difference": -1.24, "mean_absolute_difference_as_percent_of_the_mean_size": 3.3, "mean_absolute_difference_in_changes_between_members_as_percent_of_their_mean_size": 6.2}, "RPBE against r²SCAN": {"on_each_member's_sign": {"agree": 14, "disagree": 0}, "on_each_pair's_order": {"agree": 84, "disagree": 0, "too_close_to_tell": 7}, "mean_difference": 2.41, "mean_absolute_difference_as_percent_of_the_mean_size": 6.4, "mean_absolute_difference_in_changes_between_members_as_percent_of_their_mean_size": 8.3}, "r²SCAN with spin–orbit coupling against r²SCAN": {"on_each_member's_sign": {"agree": 14, "disagree": 0}, "on_each_pair's_order": {"agree": 87, "disagree": 0, "too_close_to_tell": 4}, "mean_difference": 2.68, "mean_absolute_difference_as_percent_of_the_mean_size": 7.1, "mean_absolute_difference_in_changes_between_members_as_percent_of_their_mean_size": 9.6}}}]}